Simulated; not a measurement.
{"property": "energy of a planar fault", "host": "BeO", "host_structure": "wurtzite", "fault": "I1 stacking fault on (0 0 0 1)", "series": ["The I1 stacking fault on (0 0 0 1) in wurtzite crystals", "Planar faults in wurtzite BeO"], "definition": "The energy is the excess over the perfect crystal, for each unit of the fault's area.", "method": "r²SCAN, with plane waves and PAW, in a periodic cell of 46 atoms with no vacuum, and one fault in its 50 Å. The stacking defines the structure, so none was searched for. The atoms and the cell relaxed along the normal, keeping the threefold symmetry. The plane waves faded out smoothly about a cutoff of 540 eV, with Gaussian smearing of 0.01 eV, and energies are taken to zero width. It was relaxed on 10×10×1 (generalised) k-points, and its energy is on 17×17×1 (generalised). The DFT code's search for lower electronic states ran on each final structure, and included magnetic ones. HSE06, PBEsol and LDA repeated it as single points on r²SCAN's structures, at 510, 510 and 510 eV. The structures were scaled by 1.000 for PBEsol and 0.990 for LDA, which brings the pure host to that functional's own volume. HSE06 took the coarser mesh, and its energies add r²SCAN's change from that to the finer one. TASK gave band edges alone. There is no spin–orbit coupling, and no vibration or temperature. Neighbours are listed out to 2.00 Å, or to 1.22 times the nearest one's distance if that is more.", "known_errors": "Against measured intrinsic, I2 and single Shockley faults in 20 semiconductors, the median error was 10% (6 mJ/m²) in r²SCAN, 11% in HSE06, 18% in PBEsol and 29% in LDA. r²SCAN missed by a factor of 1.7 to 4.6 in ZnO, where it was low, and in GaN, InN, BeO, ZnS and ZnSe, where it was high. Other stackings' energies weren't checked. Cells half as long again moved 14 faults' energies by 1.2 mJ/m² (0.5%) on average, and at most by 9 (2.5%).", "fault_energy_mJ_per_m2": {"r2SCAN": 36.5, "HSE06": 42.4, "PBEsol": 33.6, "LDA": 31.0}, "agreement": "The methods agree on the sign. They span 11.4, or 32% of their mean size.", "band_edges": {"about": "These are one-electron levels of the repeated cell, with no exciton. Each shift is from the perfect crystal's edge, aligned by the atoms' potentials midway between faults, and a narrowing over the gap means that the bands overlap. r²SCAN looked for the edges at the crystal's valleys and along lines of the plane's zone, and the other functionals took its best k-points, which are in the cell's first two reciprocal vectors. A share is a level's within 5 Å of a fault's middle, where 17% of the atoms lie. A level that the fault binds weakly or repels depends on the faults' spacing, and on the field that their steps of potential leave between them. A shift away from the gap comes from the repetition, and a lone fault has none. Against 12 measured falls of an exciton's energy at stacking faults, HSE06's narrowing had a median error of 23% (0.03 eV). It was within 15% for six of seven faults in 4H-SiC and 78% too large for the (4,1) fault, and 31 to 52% too small in GaN, ZnO and GaAs. Other boundaries' levels weren't checked. Cells half as long again moved five narrowings by 0.02 eV (14%) on average, and more than doubled 3C-SiC's, which is polar.", "HSE06": {"perfect_gap_eV": 9.564, "narrowing_eV": 0.019, "last_filled_level": {"shift_eV": 0.005, "share_near_a_fault": 0.19, "k_in_the_plane": [0.0, 0.0]}, "first_empty_level": {"shift_eV": -0.014, "share_near_a_fault": 0.22, "k_in_the_plane": [0.0, 0.0]}}, "r2SCAN": {"perfect_gap_eV": 8.557, "narrowing_eV": 0.019, "last_filled_level": {"shift_eV": 0.006, "share_near_a_fault": 0.19, "k_in_the_plane": [0.0, 0.0]}, "first_empty_level": {"shift_eV": -0.013, "share_near_a_fault": 0.22, "k_in_the_plane": [0.0, 0.0]}}, "TASK": {"perfect_gap_eV": 9.925, "narrowing_eV": 0.025, "last_filled_level": {"shift_eV": 0.007, "share_near_a_fault": 0.19, "k_in_the_plane": [0.0, 0.0]}, "first_empty_level": {"shift_eV": -0.018, "share_near_a_fault": 0.24, "k_in_the_plane": [0.0, 0.0]}}, "agreement_on_the_narrowing": "The methods agree on the sign. They span 0.006, or 29% of their mean size."}, "rise_in_an_electron's_potential_energy_across_the_fault_towards_the_cation_face_eV": {"r2SCAN": -0.133, "HSE06": -0.132, "PBEsol": -0.135, "LDA": -0.134}, "at_the_fault_r2SCAN": {"energy_for_each_cell_of_the_plane_meV": 14.3, "area_of_that_cell_ang2": 6.27, "on_the_coarser_mesh_mJ_per_m2": 36.5, "expansion_along_the_normal_ang": 0.005, "before_relaxing_mJ_per_m2": 37.3, "layers_by_cubic_or_hexagonal_stacking": "hhhhhhhhhhhchhhhhhhhhhh", "nearest_inequivalent_atoms": [{"element": "Be", "height_ang": -5.2, "stacking": "hexagonal", "neighbours_ang": "3 O at 1.643, 1 O at 1.650", "bader_charge_e": 1.76}, {"element": "O", "height_ang": -3.55, "stacking": "hexagonal", "neighbours_ang": "3 Be at 1.643, 1 Be at 1.650", "bader_charge_e": -1.76}, {"element": "Be", "height_ang": -3.01, "stacking": "hexagonal", "neighbours_ang": "3 O at 1.643, 1 O at 1.650", "bader_charge_e": 1.76}, {"element": "O", "height_ang": -1.36, "stacking": "hexagonal", "neighbours_ang": "3 Be at 1.642, 1 Be at 1.650", "bader_charge_e": -1.76}, {"element": "Be", "height_ang": -0.83, "stacking": "cubic", "neighbours_ang": "3 O at 1.642, 1 O at 1.654", "bader_charge_e": 1.76}, {"element": "O", "height_ang": 0.82, "stacking": "cubic", "neighbours_ang": "3 Be at 1.644, 1 Be at 1.654", "bader_charge_e": -1.76}, {"element": "Be", "height_ang": 1.36, "stacking": "hexagonal", "neighbours_ang": "3 O at 1.644, 1 O at 1.650", "bader_charge_e": 1.76}, {"element": "O", "height_ang": 3.01, "stacking": "hexagonal", "neighbours_ang": "3 Be at 1.643, 1 Be at 1.650", "bader_charge_e": -1.76}, {"element": "Be", "height_ang": 3.55, "stacking": "hexagonal", "neighbours_ang": "3 O at 1.643, 1 O at 1.650", "bader_charge_e": 1.76}, {"element": "O", "height_ang": 5.2, "stacking": "hexagonal", "neighbours_ang": "3 Be at 1.643, 1 Be at 1.650", "bader_charge_e": -1.76}]}, "perfect_crystal_r2SCAN": {"space_group": "P6_3mc (186)", "unstrained_cell_to_which_the_indices_refer": {"a_ang": 2.691, "b_ang": 2.691, "c_ang": 4.371, "alpha": 90.0, "beta": 90.0, "gamma": 120.0}, "bulk_modulus_at_fixed_shape_and_sites_GPa": 225, "unstrained_gap_eV": 8.56, "atoms": [{"element": "O", "neighbours_ang": "3 Be at 1.643, 1 Be at 1.651", "bader_charge_e": -1.76}, {"element": "Be", "neighbours_ang": "3 O at 1.643, 1 O at 1.651", "bader_charge_e": 1.76}]}, "structure_r2SCAN": {"space_group": "R3m (160)", "cell_ang": [[2.691, 0.0, 0.0], [1.345, 2.33, 0.0], [-1.345, 0.777, 50.268]], "atoms_ang": ["Be 0.000 0.000 -0.002", "O 1.345 2.330 1.648", "Be 1.345 0.777 2.183", "O 1.345 0.777 3.834", "Be 1.345 2.330 4.369", "O 1.345 2.330 6.019", "Be 1.345 0.777 6.554", "O 1.345 0.777 8.204", "Be 1.345 2.330 8.739", "O 1.345 2.330 10.390", "Be 1.345 0.777 10.925", "O 1.345 0.777 12.575", "Be 1.345 2.330 13.110", "O 1.345 2.330 14.760", "Be 1.345 0.777 15.295", "O 1.345 0.777 16.946", "Be 1.345 2.330 17.481", "O 1.345 2.330 19.131", "Be 1.345 0.777 19.666", "O 1.345 0.777 21.316", "Be 1.345 2.330 21.851", "O 1.345 2.330 23.502", "Be 1.345 0.777 24.034", "O 1.345 0.777 25.689", "Be 0.000 1.554 26.228", "O 0.000 1.554 27.877", "Be 1.345 0.777 28.412", "O 1.345 0.777 30.063", "Be 0.000 1.554 30.598", "O 0.000 1.554 32.248", "Be 1.345 0.777 32.783", "O 1.345 0.777 34.433", "Be 0.000 1.554 34.968", "O 0.000 1.554 36.619", "Be 1.345 0.777 37.154", "O 1.345 0.777 38.804", "Be 0.000 1.554 39.339", "O 0.000 1.554 40.989", "Be 1.345 0.777 41.524", "O 1.345 0.777 43.175", "Be 0.000 1.554 43.710", "O 0.000 1.554 45.360", "Be 1.345 0.777 45.895", "O 1.345 0.777 47.545", "Be 0.000 1.554 48.080", "O 0.000 1.554 49.731"]}, "run_times": ["r²SCAN relaxation of the perfect crystal, in the DFT code (4 atoms): 10 s on 8 vCPUs (AMD EPYC).", "r²SCAN relaxation of a fault, with single points of it and of the perfect crystal, in the DFT code (46 atoms): 144 s on 16 vCPUs (Intel Xeon 6975P-C).", "HSE06 single points on r²SCAN's structures, in the DFT code (46 atoms): 663 s on 16 vCPUs (Intel Xeon).", "PBEsol search for the perfect crystal's volume, in the DFT code (4 atoms): 4 s on 8 vCPUs (AMD EPYC).", "PBEsol single points on r²SCAN's structures, in the DFT code (46 atoms): 103 s on 16 vCPUs (Intel Xeon).", "LDA search for the perfect crystal's volume, in the DFT code (4 atoms): 4 s on 8 vCPUs (AMD EPYC).", "LDA single points on r²SCAN's structures, in the DFT code (46 atoms): 66 s on 16 vCPUs (Intel Xeon 6975P-C).", "TASK single points on r²SCAN's structures, in the DFT code (46 atoms): 172 s on 16 vCPUs (Intel Xeon)."]}